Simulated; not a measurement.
{"formula": "HgCd3S4", "space_group": "P-43m", "property": "point defect", "of": {"defect": "Cd on Hg's site"}, "method": {"name": "r²SCAN+rVV10 supercell at one k-point, searched from several starting structures in PBEsol, corrected for its size, and set against HSE06's band edges", "program": "VASP 6.6.1, with our DFT code for the band edges and the permittivity, and pydefect 0.10.1 for the correction", "known_error": "This sort of defect wasn't checked systematically, but donors' levels deeper than 0.1 eV were 0.4 eV from measured ones on average, and anion vacancies' 0.6 eV; formation energies were 0.5 eV off for Schottky and Frenkel pairs, nearly all in halides, and a like calculation of neutral oxygen vacancies was 0.8 eV off."}, "notes": ["Charges from +2 to −2 were calculated, in a supercell of 48 atoms whose images lie 10.2 Å apart. There, at one mean-value k-point, away from Γ, VASP relaxed 16 defect structures with PBEsol, and then, with r²SCAN+rVV10, the best at each charge that the defect held. A relaxation stops, often at its first step in the second functional, once it is predicted to gain under 4 meV more in the first or 8 meV in the second, and that gain is counted. One that runs out of steps may have up to 50 meV left. The size correction (after Kumagai and Oba) uses a static permittivity of 11.4.", "An electron that might trap itself beside it wasn't sought. Only the nearest neighbours are listed, so longer bonds may be left out.", "The remaining notes are on the crystal's structure and ground state.", "Without spin–orbit coupling, a narrow gap in r²SCAN+rVV10 of a compound of Sb, Te, Hg or Tl can be too wide as well as too narrow."], "values": {"host_band_gap_eV": 1.66, "stable_charges": [0], "transition_levels": [], "formation_energy_with_fermi_level_at_valence_band_top_eV": {"+2": 0.88, "0": -0.09}, "formation_energy_with_fermi_level_in_mid_gap_eV": -0.09, "growth_for_these_energies": {"favours_the_defect": "most", "chemical_potentials_from_elements_at_0_K_eV": {"Cd": -1.57, "Hg": -0.48}, "in_equilibrium_with": ["the phases into which the crystal would decompose, in its place", "solid CdS from the Materials Project", "solid HgS from the Materials Project"]}}, "structure": {"cell": {"a": 5.861}, "sites": [["Hg", "1a", 0, 0, 0], ["Cd", "3c", 0, 0.5, 0.5], ["S", "4e", 0.2518, 0.2518, 0.2518]], "relaxed_in": "r²SCAN+rVV10", "starting_structure": "a calculated one from the Alexandria database"}, "ground_state": {"method": "r²SCAN+rVV10", "program": "our DFT code", "energy_above_hull_meV_per_atom": 15, "magnetic_order": "none"}, "notes_on_the_results": {"notes": ["Aligned by the mean electrostatic potential, HSE06's valence-band top lies 0.36 eV below r²SCAN+rVV10's, and its conduction-band bottom 0.28 eV above r²SCAN+rVV10's, whose gap is 1.03 eV with the supercell's settings. These values leave out spin–orbit coupling, which hardly changes the ground state's gap. Unless it is said below, a deep level stays put while those edges move, so its depth changes by that edge's shift.", "The defect is neutral at every Fermi level, with no level in the gap. No positive state was found to be stable in the gap (though the crossing (+2/0) lies only 0.48 eV inside the valence band).", "At a charge of 0, it has 4 S at 2.53 Å, where Hg had 4 S at 2.56 Å.", "These energies put the crystal 15 meV per atom above its competing phases of other formulas, which is within the functional's error, so it is taken as level with them, which narrows the chemical potentials' range or fixes them.", "When neutral it costs about nothing, so it mixes freely with the host."]}, "run_times": {"this_property": ["Our DFT code, r²SCAN single point, 2 runs (8 atoms): 5 s (54 k-points) and 10 s (256 k-points) on 4 vCPUs (AMD EPYC).", "Our DFT code, r²SCAN single point with band energies, 3 runs (8 atoms): from 6 s (5×5×5 k-mesh, bands at 4 k-points) to 8 s (54 k-points, bands at 19 k-points) on 4 vCPUs (AMD EPYC), summing to 21 s.", "Our DFT code, HSE06 single point (8 atoms, 5×5×5 k-mesh): 24 s on 16 vCPUs (AMD EPYC).", "Our DFT code, r²SCAN DFPT Γ-point phonons, permittivity and Born charges with their ground state (8 atoms, 108 k-points, 500-point k-mesh for the density and further k-points of its own for the field's response): 48 s on 16 vCPUs (AMD EPYC).", "pydefect, finite-size charge corrections, 13 runs: 2 to 3 s each on 4 vCPUs (Intel Xeon), summing to 27 s.", "Its runs, timed or not, include those on the perfect crystal, and any on an element, but not those behind its hull of competing phases."]}}